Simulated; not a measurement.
{"formula": "Nb8RhSi2Sb4", "space_group": "I-42m", "property": "plasma frequency and Fermi velocity", "method": {"name": "r²SCAN", "program": "The DFT code and BoltzTraP2 26.3.1", "known_error": "In our tests on 28 metals, its plasma frequencies missed the measured ones by 13% in the median and were mostly too high, most of all in the magnets Fe and FeSn, at 1.7 and 2.6 times the measured."}, "notes": ["BoltzTraP2 interpolated the bands from 110 irreducible k-points. The sums over the Fermi surface are at 300 K, without spin–orbit coupling. The plasma frequency is Drude's, unscreened. All electrons are taken to have one mean free path λ, which isn't calculated. Correlations that make electrons heavier are left out."], "values": {"plasma_frequency_eV": 2.8, "rms_fermi_velocity_1e5_m_per_s": 3.2, "resistivity_times_mean_free_path_1e-16_ohm_m2": 21.9, "lowest_plasma_frequency_eV": 2.78, "highest_plasma_frequency_eV": 2.8, "resistivity_times_mean_free_path_along_best_axis_1e-16_ohm_m2": 21.8, "resistivity_times_mean_free_path_along_worst_axis_1e-16_ohm_m2": 22.3}, "structure": {"cell": {"a": 10.441, "c": 4.99}, "sites": [["Nb", "16j", 0.0823, 0.2935, 0.2432], ["Rh", "2a", 0, 0, 0], ["Si", "4c", 0, 0.5, 0], ["Sb", "8i", 0.1484, 0.1484, 0.7234]], "relaxed_in": "r²SCAN", "starting_structure": "a calculated one, made by putting other elements into a structure from the Materials Project or the Crystallography Open Database and relaxing it with the learned potential PET-OMat"}, "ground_state": {"method": "r²SCAN", "program": "dft", "energy_above_hull_meV_per_atom": 18, "magnetic_order": "none"}, "notes_on_the_results": {"notes": ["The plasma frequency is 2.80 eV in the ab plane and 2.78 along c, with a root mean square of 2.80. On their own k-mesh, these sums have 0.53 states per eV and atom at the Fermi level.", "The resistivity times λ is 21.8 × 10⁻¹⁶ Ω m² in the ab plane and 22.3 along c, with a harmonic mean of 21.9."]}, "run_times": {"this_property": ["r²SCAN single point with band energies, 3 runs (15 atoms, 160 k-points): from 15 s (bands at 42 k-points) to 81 s (bands at 320 k-points) on 16 vCPUs (Intel Xeon), summing to 2.1 min.", "BoltzTraP2, band interpolation and Boltzmann transport, 2 runs (15 atoms, 7 bands): 3 s (42 irreducible k-points) and 3 s (110 irreducible k-points) on 4 vCPUs (AMD EPYC).", "Together these used 34 vCPU-minutes."]}}